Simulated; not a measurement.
{"title": "The resistivity that dilute Ru adds to W", "method": "Plane-wave PAW DFT in our DFT code, at 570 eV with a Fermi–Dirac smearing of 0.1 eV. In a small cell of 64 sites, r²SCAN relaxed each defect from one or more shaken starts with no symmetry, and the lowest end was searched for lower electronic and magnetic states in each functional but LAK, which is run without spin, and only where r²SCAN finds no moment. A moment that gains under 0.01 eV is dropped. That form, and up to two within 0.2 eV of it, were then relaxed with their symmetry held in a large cell of 216 sites at the crystal's own lattice, which chose between them. The resistivity is that of a lone defect in the infinite metal, to all orders in the large cell's self-consistent potential (on 4×4×4 k-points), and is averaged over its equivalent sites and orientations. One at.% is one defect for each 100 of the crystal's atoms. PBEsol, RPBE and LAK take the same structure, scaled to their own volume of the crystal. It's the cold, dilute limit, with no phonons, clusters or Kondo effect, and with no spin–orbit coupling unless that is named.", "our tests": "In our r²SCAN tests on about ten symmetric defects in six good metals, a denser mesh or a smearing of 0.04 eV changed the resistivity by at most 2%, and a cell of half the size by at most 4% (or 5% for one very weak scatterer). On 28 impurities' places, about twice as many fresh starts of the same kinds found nothing lower by more than about 0.01 eV, but other kinds of start often did. The functionals' spread is no bound on the error. Where H, B, C, N, O, F, P, S, Cl or Ar stands for a host atom, it was also searched from farther off that site. That found a lower form or pair at about one site in five, as their records say. Other guests had that search only in a few roomy hosts. About 600 of the searched sites also had a wider search in VASP, which led to a still lower form or pair at about 4% of them, so some of the rest probably have one too.", "lab check": "This method passed its lab check on elemental metals. The main method differed from the measured residual resistivities of 67 solutes and vacancies, in 12 elemental metals, by 30% on average, where our limit for passing is 35%. The 6 vacancies were off by a factor of 1.6 on average (5 too high), and the 12 solutes in cobalt by a factor of 1.6 on average (11 too low). The worst was a magnetic solute, too low by a factor of 4.9 in r²SCAN, but within a quarter in three other functionals. The main method differed from 6 less certain values, among them Ru's only two, by a factor of 2.3 on average. We found no measurement for Rh, Ir or a compound.", "host": {"formula": "W", "structure": "bcc", "space group": "Im-3m (229)", "a, b and c in r²SCAN, Å": [3.169, 3.169, 3.169]}, "defects": [{"defect": "Ru on the W site", "the added resistivity in the dilute limit, in µΩ·cm per at.%, as a mean over directions": {"r²SCAN": 4.74, "PBEsol": 4.73, "RPBE": 5.3, "LAK": 6.14}, "the methods' range, as % of their mean": 27, "that resistivity from the small cell, in r²SCAN": {"relaxed": 4.78, "with the host's atoms left on their sites": 4.26, "relaxed, with spin–orbit coupling": 5.31}, "the relaxed defect, in r²SCAN": {"nearest atoms' distances from it, Å (and those of their sites in the perfect crystal)": ["8 W at 2.76 (2.74)", "6 W at 3.14 (3.17)"], "largest move of a host atom, Å": 0.03, "swelling of the crystal at a fixed number of sites, Å³, from the stress": -1.9, "Bader charge, e": -0.75}, "search": {"starts": 1}}], "series": ["The resistivity of Ru in place of an atom in conductors for wiring", "The resistivity of foreign atoms on the W site of W"], "structures, in r²SCAN": {"crystal": {"primitive vectors, Å": [[-1.5845, 1.5845, 1.5845], [1.5845, -1.5845, 1.5845], [1.5845, 1.5845, -1.5845]], "atoms, Å": ["W 0 0 0"], "supercell, in primitive vectors": [[6, 0, 0], [0, 6, 0], [0, 0, 6]]}, "Ru on the W site": {"place in the crystal, Å": [0.0, 0.0, 0.0], "nearest atoms, from there": ["Ru 0 0 0", "W 1.591 1.591 -1.591", "W -1.591 -1.591 1.591", "W 1.591 -1.591 1.591", "W -1.591 1.591 -1.591", "W -1.591 1.591 1.591", "W 1.591 1.591 1.591", "W 1.591 -1.591 -1.591", "W -1.591 -1.591 -1.591", "W 3.141 0 0", "W -3.141 0 0", "W 0 3.141 0", "W 0 0 3.141", "W 0 -3.141 0", "W 0 0 -3.141", "W 0 -3.164 3.164", "W 0 3.164 -3.164", "W -3.164 0 3.164", "W 3.164 3.164 0", "W 3.164 0 3.164", "W -3.164 3.164 0", "W 0 3.164 3.164", "W 0 -3.164 -3.164", "W 3.164 0 -3.164", "W 3.164 -3.164 0", "W -3.164 0 -3.164", "W -3.164 -3.164 0"]}}, "run_times": ["r²SCAN relaxation of the perfect crystal in our DFT code (1 atoms): 5 s on 8 vCPUs (AMD EPYC).", "r²SCAN relaxations from several starts, without symmetry, in our DFT code (64 atoms): 1,019 s on 16 vCPUs (Intel Xeon).", "r²SCAN search for lower electronic states in our DFT code (64 atoms): 1,251 s on 16 vCPUs (Intel Xeon).", "PBEsol stresses of the perfect crystal, for its volume, in our DFT code (1 atoms): 7 s on 8 vCPUs (AMD EPYC).", "PBEsol search for lower electronic states in our DFT code (64 atoms): 204 s on 16 vCPUs (AMD EPYC).", "RPBE stresses of the perfect crystal, for its volume, in our DFT code (1 atoms): 7 s on 8 vCPUs (AMD EPYC).", "RPBE search for lower electronic states in our DFT code (64 atoms): 127 s on 16 vCPUs (AMD EPYC).", "r²SCAN relaxation in our DFT code (216 atoms): 431 s on 16 vCPUs (Intel Xeon).", "r²SCAN residual resistivity in our DFT code, 3 runs (64 to 216 atoms): 38 to 443 s each on 16 vCPUs (AMD EPYC, Intel Xeon).", "PBEsol residual resistivity in our DFT code (216 atoms): 825 s on 16 vCPUs (Intel Xeon).", "RPBE residual resistivity in our DFT code (216 atoms): 356 s on 16 vCPUs (AMD EPYC).", "LAK stresses of the perfect crystal, for its volume, in our DFT code (1 atoms): 7 s on 8 vCPUs (AMD EPYC).", "LAK residual resistivity in our DFT code (216 atoms): 312 s on 16 vCPUs (AMD EPYC).", "r²SCAN+SOC residual resistivity in our DFT code (64 atoms): 564 s on 16 vCPUs (Intel Xeon).", "r²SCAN single point on the perfect supercell in our DFT code, 2 runs (64 to 216 atoms): 17 to 57 s each on 16 vCPUs (AMD EPYC).", "PBEsol single point on the perfect supercell in our DFT code (216 atoms): 54 s on 16 vCPUs (AMD EPYC).", "RPBE single point on the perfect supercell in our DFT code (216 atoms): 72 s on 16 vCPUs (AMD EPYC).", "r²SCAN stresses of the perfect crystal, for its volume, in our DFT code (1 atoms): 6 s on 8 vCPUs (AMD EPYC)."]}